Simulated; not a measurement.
{"property": "binding energies and charge levels of a defect pair", "host": "β-Ga₂O₃", "formula": "Ga2O3", "space_group": "C2/m", "defect": "Ca on a site of Ga next to Sn on a site of Ga", "symbol": "Ca_Ga–Sn_Ga", "method": "The defects' values and the gaps are calculated by DFT, and not measured. The main ones are the hybrid HSE06's, with PBE0's and r²SCAN's beside them where those were obtained. The program is the DFT code, a plane-wave PAW code, at 420 eV, with one mean-value k-point in each supercell. In every functional the cell is held at r²SCAN's lattice, and the host's sites and the distances between them are r²SCAN's. At each charge r²SCAN relaxed many starts in the small cell (sites, bonds made or broken, spins and random moves), and the best of those in the main cell. HSE06 then relaxed the best few at the charges that might be stable, with further starts where a carrier might settle on one atom. PBE0, whose gap is wider, relaxed HSE06's lowest states again. Charged cells have Kumagai and Oba's correction (Phys. Rev. B 89, 195205), by our own code, with the static permittivity. Band edges are the perfect crystal's in the same functional, a hybrid's from a coarse mesh plus r²SCAN's change to a fine one, and they aren't shifted to the measured gap. As a check of the size, r²SCAN's lowest structures were relaxed again in the large cell. There is no spin–orbit coupling, dispersion term or vibrational energy. Each run's spin is collinear and fixed. Open shells with no net spin were tried only on dangling bonds in a covalent crystal, or where some moments had turned over by themselves. Holes on separate anions were mostly tried only with parallel spins, so their net spin is undecided.", "known_error": "Against 60 measured levels of pairs, most of them in Si and none a deep one in an oxide, this method's HSE06 missed by 0.09 eV on average and by at most 0.42, so close levels or spins may be in the wrong order, and 14 of the 60 came out metastable or at or beyond a band's edge. Against 18 measured binding energies HSE06 missed by 0.21 eV on average and by at most 0.74, nearly always binding too strongly. Other functionals' values weren't checked against measurements. Levels in wide-gap oxides and nitrides are probably less sure, since they move with the share of exact exchange. The large cell moved about 95% of r²SCAN's levels and bindings by 0.09 eV or less, though it tends to move a layered host's further. Searching 61 defects again, with three times the random moves, found a lower state in HSE06 for 5 of them, by 0.2 to 0.5 eV, and at 7 of 183 stable charges.", "definitions": "The two parts are nearest neighbours of their kinds of site, and an interstitial lies beside its partner or on an atom beside it. A binding energy is the separate parts' energy less the pair's, so it's positive where they attract. At a fixed charge the parts share it in the cheapest way that their counted states allow, which may leave a hole (h⁺) or an electron (e⁻) to the crystal. At a given Fermi level each has its own stable charge, and electrons come and go at that level. A neutral defect is the lowest of its neutral state and its charged ones with their carriers given to the crystal, at the band's edge or self-trapped. Each charge has the lowest sites, shape and spin that were found for it, so a level may join states on unlike sites. Levels are thermodynamic. Stable charges, structures and unlabelled values are HSE06's. A level at or just beyond an edge is of a localised state, and may lie inside the real gap, above all where HSE06's is too narrow. Another functional's values are for the same charges, from its own valence band, and may lie outside its own gap. They're left out where no such state was obtained in it, or its lowest isn't counted. A state isn't counted if a carrier has over 30% of its weight spread on the far half of the atoms, so shallow, hydrogen-like levels are missing, and such a donor or acceptor shows as charged across the gap. Nor is one in which the host breaks down at an extreme charge, by joining its anions with more holes than the parts bring or by further atoms leaving their sites, though most that have a milder charge's shape do count, as do most pairs with v_O at +2. Such states weren't searched in full. A state's energy is its cell's less the perfect cell's, with its electrons exchanged at the valence band's top and no reservoir for its atoms. Its nearest atoms are in Å from its middle. An atom's moment is the spin in its share of the cell, which can be a neighbour's dangling bond's. A small v is a vacancy.", "band_gap_eV": {"HSE06": 4.18, "PBE0": 4.9, "r2SCAN": 3.03}, "binding_energies": {"at_fixed_charge": [{"reaction": "Ca_Ga(0) + Sn_Ga(+1) → Ca_Ga–Sn_Ga(+1)", "binding_eV": {"HSE06": 0.16, "PBE0": 0.16, "r2SCAN": 0.17, "r2SCAN_in_the_large_cell": 0.22}}, {"reaction": "Ca_Ga(-1) + Sn_Ga(+1) → Ca_Ga–Sn_Ga(0)", "binding_eV": {"HSE06": 0.46, "PBE0": 0.46, "r2SCAN": 0.46, "r2SCAN_in_the_large_cell": 0.47}}], "by_fermi_level_in_HSE06": [{"fermi_level": "the host's own trapped hole's", "reaction": "Ca_Ga(+1) + Sn_Ga(+1) + e⁻ → Ca_Ga–Sn_Ga(+1)", "binding_eV": {"HSE06": -0.05}}, {"fermi_level": "mid-gap", "reaction": "Ca_Ga(-1) + Sn_Ga(+1) → Ca_Ga–Sn_Ga(0)", "binding_eV": {"HSE06": 0.46}}, {"fermi_level": "the conduction band's bottom", "reaction": "Ca_Ga(-1) + Sn_Ga(+1) → Ca_Ga–Sn_Ga(0)", "binding_eV": {"HSE06": 0.46}}], "between_neutral_defects_in_HSE06": {"binding_eV": {"HSE06": 3.88}, "with_their_carriers_in_the_crystal": ["Sn_Ga(+1)"]}}, "stable_charges_in_HSE06": [1, 0], "charge_transition_levels": [{"transition": "(+1/0)", "above_valence_band_eV": {"HSE06": 0.47, "PBE0": 0.85, "r2SCAN": -0.09, "r2SCAN_in_the_large_cell": -0.04}, "below_conduction_band_in_HSE06_eV": 3.72}], "parts_alone": {"Ca_Ga": {"stable_charges_in_HSE06": [1, 0, -1], "charge_transition_levels": [{"transition": "(+1/0)", "above_valence_band_eV": {"HSE06": 0.45, "PBE0": 0.83, "r2SCAN": -0.67, "r2SCAN_in_the_large_cell": -0.66}, "below_conduction_band_in_HSE06_eV": 3.74}, {"transition": "(0/-1)", "above_valence_band_eV": {"HSE06": 0.77, "PBE0": 1.15, "r2SCAN": 0.2, "r2SCAN_in_the_large_cell": 0.21}, "below_conduction_band_in_HSE06_eV": 3.42}]}, "Sn_Ga": {"stable_charges_in_HSE06": [1], "charge_transition_levels": []}}, "states": [{"method": "HSE06", "charge": 1, "stable_for_fermi_levels_eV": [0.0, 0.47], "net_spin_μB": 1, "structure": "One Ca lies on a 6-fold site of Ga, with 6 O at 2.12 to 2.32 Å. One Sn lies on a 6-fold site of Ga, with 6 O at 2.02 to 2.10 Å. Those two atoms are 3.22 Å apart. Its largest moments, in μB, are 0.84 on O.", "energy_eV": {"HSE06": -279.933}, "of_which_Kumagai_Oba_correction_eV": 0.252, "nearest_atoms": ["Ca -0.90 -0.76 -1.10", "Sn 0.90 0.76 1.10", "O 2.88 0.76 1.49", "O 0.57 2.35 2.30", "O 0.52 -0.82 2.31", "O -1.04 0.91 0.48", "O 1.21 -0.81 -0.23", "O 1.08 2.33 -0.30", "O -3.01 -0.76 -1.39", "O -0.39 1.02 -2.24", "O -0.44 -2.62 -2.37", "O -0.97 -2.46 0.47"]}, {"method": "HSE06", "charge": 0, "stable_for_fermi_levels_eV": [0.47, 4.18], "net_spin_μB": 0, "structure": "One Ca lies on a 6-fold site of Ga, with 6 O at 2.14 to 2.35 Å. One Sn lies on a 6-fold site of Ga, with 6 O at 2.02 to 2.11 Å. Those two atoms are 3.25 Å apart.", "energy_eV": {"HSE06": -279.467}, "of_which_Kumagai_Oba_correction_eV": 0, "nearest_atoms": ["Ca -0.90 -0.78 -1.11", "Sn 0.90 0.78 1.11", "O 2.88 0.78 1.50", "O 0.58 2.37 2.32", "O 0.52 -0.81 2.32", "O -1.04 0.93 0.49", "O 1.21 -0.78 -0.21", "O 1.08 2.34 -0.29", "O -3.02 -0.74 -1.37", "O -0.36 -2.55 -2.26", "O -0.38 1.03 -2.25", "O -0.97 -2.44 0.50"]}], "search": {"charges_tried": [-2, -1, 0, 1, 2], "r2SCAN_relaxations_in_the_small_cell": 296, "r2SCAN_relaxations_in_the_main_cell": 20, "HSE06_relaxations": 10}, "host_crystal": {"lattice": "relaxed in r²SCAN", "primitive_cell_Å": ["0.0000 3.0389 0.0000", "-1.3883 0.0000 5.6397", "6.1273 -1.5195 0.0024"], "atoms_Å": ["Ga 0.7000 0.0000 1.6630", "Ga 4.0390 1.5195 3.9792", "Ga 3.9246 0.0000 1.0480", "Ga 0.8144 1.5195 4.5941", "O 1.1667 0.0000 3.4363", "O 3.5723 1.5195 2.2059", "O 2.0360 0.0000 0.3591", "O 2.7030 1.5195 5.2830", "O 5.0319 0.0000 4.2674", "O -0.2929 1.5195 1.3748"], "static_permittivity_in_r2SCAN_xx_yy_zz": [10.2, 10.4, 12.2], "supercells": {"small": {"atoms": 80, "nearest_image_Å": 9.5}, "main": {"atoms": 170, "nearest_image_Å": 12.6, "matrix": [[-2, -2, -1], [-4, 1, 0], [1, -1, -2]], "k_point": [0.23, -0.188, -0.083]}, "large": {"atoms": 340, "nearest_image_Å": 16.3}}}, "notes_on_the_results": {"notes_with_values_in_HSE06_unless_they_name_another_method": ["In HSE06 the host traps a hole by itself, 0.24 eV from the band's edge, so a further one that a defect holds no more than 0.05 eV deeper isn't counted."]}, "run_times": ["search of many r²SCAN relaxations, four at a time, in the small cell, 8 runs (80 atoms): 715 to 3,033 s each on 16 vCPUs (AMD EPYC, Intel Xeon).", "r²SCAN relaxation, in the main cell, 21 runs: 52 to 581 s each on 8 vCPUs (AMD EPYC).", "HSE06 band edges, in the primitive cell (10 atoms): 16 s on 32 vCPUs (AMD EPYC).", "r²SCAN band edges, in the primitive cell, 2 runs (10 atoms): 4 to 44 s each on 32 vCPUs (AMD EPYC).", "HSE06 relaxation, in the main cell, 11 runs: 7 to 30 s each on one H100.", "r²SCAN relaxation, in the large cell: 58 s on 32 vCPUs (AMD EPYC).", "r²SCAN relaxation, in the large cell, 2 runs: 7 to 12 s each on one H100.", "PBE0 relaxation, in the main cell, 4 runs: 6 to 12 s each on one H100.", "PBE0 band edges, in the primitive cell (10 atoms): 13 s on 32 vCPUs (AMD EPYC)."]}